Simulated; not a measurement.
{"formula": "CsNaPdAs2", "space_group": "Cmcm", "property": "effective masses", "method": {"name": "r²SCAN+rVV10 without spin–orbit coupling or phonons, as the bare bands' conductivity masses, averaged over each edge's carriers at 300 K", "program": "The DFT code and BoltzTraP2 26.3.1"}, "notes": ["A carrier's mass is the harmonic mean over directions.", "The distance to the next band is the least at one k-point, among the states within 0.1 eV of the edge.", "Coordinates of k are in the reciprocal axes of the conventional cell."], "caution": "Some of these results are doubtful; see the notes after them.", "values": {"electron_mass_mₑ": 0.93, "electron_masses_by_direction_mₑ": {"along a": 0.6, "along c": 0.95, "along b": 1.9}, "electron_density_of_states_mass_mₑ": 2.6, "effective_density_of_conduction_states_at_300_K_per_cm3": 1.1e+20, "conduction_bottom_at": "zone-boundary point k = (0.5, 0.5, 0)", "distance_to_the_next_conduction_band_eV": 0.0, "hole_mass_mₑ": 0.61, "hole_masses_by_direction_mₑ": {"along c": 0.24, "along b": 2.0, "along a": 5.6}, "hole_density_of_states_mass_mₑ": 1.4, "effective_density_of_valence_states_at_300_K_per_cm3": 4.3e+19, "valence_top_at": "zone-boundary point k = (0, 1, 0)", "distance_to_the_next_valence_band_eV": 0.69}, "structure": {"cell": {"a": 6.901, "b": 12.899, "c": 5.986}, "sites": [["Cs", "4c", 0, 0.4006, 0.25], ["Na", "4c", 0, 0.799, 0.25], ["Pd", "4a", 0, 0, 0], ["As", "8g", 0.1739, 0.125, 0.25]], "relaxed_in": "r²SCAN+rVV10", "starting_structure": "a calculated one, made by putting other elements into a structure from the Materials Project or the Crystallography Open Database and relaxing it with the learned potential PET-OMat"}, "ground_state": {"method": "r²SCAN+rVV10", "program": "dft", "energy_above_hull_meV_per_atom": 1, "magnetic_order": "none"}, "notes_on_the_results": {"notes": ["HSE06 puts the valence top near k = (0.05, 0.9, 0.48), so the holes' masses may differ from these.", "The gap of these bands, 0.80 eV, is well under HSE06's with spin–orbit coupling, 1.35, so a light band's mass is probably too light.", "The remaining notes are on the crystal's structure and ground state.", "At its size, the gap in r²SCAN+rVV10 is typically 20 to 40% too narrow, by our tests, and can be under half the real one."], "on_the_method": {"known_error": "These bands' gap is far from HSE06's, which our tests don't cover, and a light band's mass can then be off by a factor of two or more."}}, "run_times": {"this_property": ["r²SCAN+rVV10 single point with band energies, 6 runs (10 atoms, 96 k-points): from 5 s (bands at 45 k-points) to 16 s (bands at 253 k-points) on 16 vCPUs (AMD EPYC), summing to 69 s.", "BoltzTraP2, band interpolation and Boltzmann transport (10 atoms, 5 bands, 782 irreducible k-points): 25 s on 4 vCPUs (AMD EPYC).", "Together these used 20 vCPU-minutes."]}}